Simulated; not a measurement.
{"formula": "Na2PbNpF8", "space_group": "Pmmm", "property": "band gap", "method": {"name": "HSE06, without phonons or spin–orbit coupling", "program": "dft", "known_error": "We have no test on such magnets, and in our tests on four magnetic dioxides of actinides HSE06 missed the measured gap by 0.3 eV on average."}, "notes": ["Spin–orbit coupling, which is left out, splits a partly filled f shell, and may change this gap markedly.", "Coordinates of k are in the reciprocal axes of the conventional cell.", "The remaining notes are on the crystal's structure and ground state.", "A partly filled 5f shell has several states in r²SCAN, and a calculation can end in one that is up to 0.1 eV per atom above the lowest, with another gap and another ranking of the magnetic orders.", "The ground state's moments on neptunium are the spins alone, without the orbital moments that spin–orbit coupling brings. The real moments on neptunium, and their order, may be quite different, or they may vanish.", "r²SCAN puts the filled 5f levels of neptunium too high and the empty ones too low, so the real gap may be much wider than r²SCAN's, as it was by 1.5 to 2 eV in our tests of three dioxides.", "r²SCAN can choose the wrong magnetic order, or give one to a crystal that really has none."], "caution": "The crystal's structure or ground state is in some doubt; see the notes after the results.", "structure": {"cell": {"a": 3.968, "b": 5.605, "c": 8.012}, "sites": [["Na", "2q", 0, 0, 0.2326], ["Pb", "1f", 0.5, 0.5, 0], ["Np", "1h", 0.5, 0.5, 0.5], ["F", "2m", 0, 0.2425, 0], ["F", "2n", 0, 0.2776, 0.5], ["F", "4v", 0.5, 0.2583, 0.2819]], "relaxed_in": "r²SCAN", "starting_structure": "a calculated one from the Alexandria database"}, "values": {"band_gap_eV": 3.25, "gap_type": "direct", "valence_top_at": "zone-boundary point k = (0.5, 0.5, 0.5)", "conduction_bottom_at": "zone-boundary point k = (0.5, 0.5, 0.5)", "least_direct_gap_eV": 3.25, "band_gap_with_spin_orbit_eV": null}, "ground_state": {"method": "r²SCAN", "program": "dft", "energy_above_hull_meV_per_atom": 26, "band_gap_eV": 1.57, "band_gap_with_spin_orbit_eV": 1.52, "magnetic_order": "ferromagnetic", "kind_of_order_is_decided_in_this_method": false}, "notes_on_the_results": {"notes": ["Both edges belong to the majority spin.", "The conduction bands are as low at the zone-boundary point k = (0.5, 0.5, 0), to within 0.01 eV.", "HSE06 with spin–orbit coupling isn't set up here for magnets. The change that the coupling makes in r²SCAN would leave a gap of 3.21 eV, but what it does to this partly filled shell there needn't hold in HSE06.", "The remaining notes are on the crystal's structure and ground state.", "The magnetic order is undecided, since the lowest states are too close to rank with confidence."]}, "run_times": {"this_property": ["HSE06 single point with band energies, 2 runs (12 atoms, 54 k-points, bands at 6 k-points, spin-polarised): 90 s to 2.2 min each on 16 vCPUs.", "PBEsol+U single point, 2 runs (12 atoms, 18 k-points, spin-polarised): 13 to 16 s each on 4 vCPUs (Intel Xeon).", "PBEsol+U search for the lowest filling of the orbitals (12 atoms, 18 k-points, spin-polarised, light settings): 53 s on 4 vCPUs (Intel Xeon).", "Together these used 65 vCPU-minutes."]}}